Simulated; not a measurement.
{"formula": "Cs3HoEr2Te6", "space_group": "C2/m", "property": "effective masses", "method": {"name": "r²SCAN+rVV10 without spin–orbit coupling or phonons, as the bare bands' conductivity masses, averaged over each edge's carriers at 300 K", "program": "Our DFT code and BoltzTraP2 26.3.1", "known_error": "We have no test with 4f electrons in the core, and in our tests against HSE06 with spin–orbit coupling, r²SCAN's mean masses were 8% off for the electrons of 12 semiconductors and 13% off for the holes of nine, which were mostly too light."}, "notes": ["A carrier's mass is the harmonic mean over directions.", "The distance to the next band is the least at one k-point, among the states within 0.1 eV of the edge.", "Spin–orbit coupling on its heavy atoms can change the masses markedly.", "Real 4f levels, which are left out, can lie within the gap, and then take the place of a band edge.", "Spin–orbit coupling splits a degenerate valence top, and can make the holes' density-of-states mass lighter.", "Coordinates of k are in the reciprocal axes of the conventional cell.", "The remaining notes are on the crystal's structure and ground state.", "Ho and Er are calculated as trivalent, with their 4f electrons held in the core, so those moments and levels are left out. Their PAW files are pslibrary's, regenerated with an added f projector that was set by agreement with VASP.", "The gap in r²SCAN+rVV10 is typically 20 to 30% too narrow, by our tests.", "With spin–orbit coupling a gap in r²SCAN+rVV10 is usually too narrow, so it needn't be nearer the real one than the gap without.", "The ground state's values with spin–orbit coupling are our DFT code's without it, plus the changes that VASP finds in r²SCAN, since our DFT code can't add it with our PAW files that hold 4f electrons in the core."], "caution": "The crystal's structure or ground state is in some doubt; see the notes after the results.", "values": {"electron_mass_mₑ": 0.44, "electron_masses_by_direction_mₑ": {"along b": 0.39, "along a": 0.39, "normal to the ab plane": 0.58}, "electron_density_of_states_mass_mₑ": 1.2, "effective_density_of_conduction_states_at_300_K_per_cm3": 3.1e+19, "conduction_bottom_at": "zone-boundary point k = (0.5, 0.5, −0.5)", "distance_to_the_next_conduction_band_eV": 0.3, "hole_mass_mₑ": 0.52, "hole_masses_by_direction_mₑ": {"along b": 0.37, "along a": 0.37, "normal to the ab plane": 2.8}, "hole_density_of_states_mass_mₑ": 1.1, "effective_density_of_valence_states_at_300_K_per_cm3": 2.8e+19, "valence_top_at": "Γ", "distance_to_the_next_valence_band_eV": 0.0}, "structure": {"cell": {"a": 7.73, "b": 13.389, "c": 9.215, "beta": 106.24}, "sites": [["Cs", "2a", 0, 0, 0], ["Cs", "4g", 0, 0.3337, 0], ["Ho", "2d", 0, 0.5, 0.5], ["Er", "4h", 0, 0.1667, 0.5], ["Te", "4i", 0.2289, 0, 0.6897], ["Te", "8j", 0.2305, 0.3329, 0.6899]], "relaxed_in": "r²SCAN+rVV10", "starting_structure": "a calculated one from the Alexandria database"}, "ground_state": {"method": "r²SCAN+rVV10", "program": "our DFT code", "energy_above_hull_meV_per_atom": 0, "magnetic_order_without_4f_moments": "none"}, "notes_on_the_results": {"notes": ["Two bands meet at the valence top, to within 5 meV.", "The remaining notes are on the crystal's structure and ground state.", "The ground state's band edges weren't searched for again with spin–orbit coupling, so its gap with that may be too wide."]}, "run_times": {"this_property": ["Our DFT code, r²SCAN+rVV10 single point with band energies, 6 runs (12 atoms, 3×3×3 k-mesh): from 13 s (bands at 38 k-points) to 43 s (bands at 320 k-points) on 16 vCPUs, summing to 2.9 min.", "BoltzTraP2, band interpolation and Boltzmann transport (12 atoms, 6 bands, 779 irreducible k-points): 18 s on 4 vCPUs (Intel Xeon).", "Together these used 47 vCPU-minutes."]}}